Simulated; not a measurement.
{"formula": "HfCoSi", "space_group": "P4/nmm", "property": "optical response and colour of a metal", "method": {"name": "r²SCAN", "program": "dft", "known_error": "In our tests on 21 metals, its reflectance near 633 nm missed the measured one by 4 percentage points in the median, but by 19 to 28 in copper, TiN and AuAl₂, and in an earlier test by 38 in VN."}, "notes": ["The spectrum is that of independent particles, without local fields or spin–orbit coupling. The free electrons' damping isn't calculated, but taken as 0.1 eV. The transitions between bands are smeared by 0.1 eV, and their lifetimes, which would smooth peaks and dips, are left out.", "A reflectance is a flat surface's at normal incidence, and the colour is that of its mirror reflection in daylight. They and ε are means over polarisations. The film is free-standing and has that mean ε, and the sunlight is AM1.5G. The sphere is far smaller than the wavelength, and a value for a range is a mean over photon energy. The dip is the lowest clear local minimum from 390 to 750 nm, and its place is only rough.", "The lowest plasmon is taken as the first energy at which ε₁ rises through zero with an ε₂ under 2, or under 5 if that zero is sharp. The strongest peak of energy loss can lie far higher. Over 8 eV ε₁ often grazes zero, so the plasmon can be many eV wide, and another zero could have counted. Its energy hasn't been tested against measurement.", "The remaining notes are on the crystal's structure and ground state.", "r²SCAN puts the magnetic metals Cr, Fe and Co too low in energy beside many of their compounds, so one that has been made can seem unstable, most of all where that element is among its competing phases."], "caution": "The crystal's structure or ground state is in some doubt; see the notes after the results.", "values": {"unscreened_plasma_energy_of_free_electrons_eV": 3.47, "least_unscreened_plasma_energy_over_polarisations_eV": 3.12, "polarisation_of_plasmon_and_onset": "across c", "lowest_plasmon_eV": 19.22, "interband_onset_eV": null, "reflectance_percent": {"450 nm": 38, "550 nm": 52, "633 nm": 62, "650 nm": 64}, "permittivity_at_633_nm": {"ε1": -7.1, "ε2": 20}, "dip_in_reflectance": {"wavelength_nm": 420, "reflectance_percent": 34}, "interband_ε2": {"0.5 eV": 7.8, "0.75 eV": 29, "1 eV": 33, "1.25 eV": 28, "1.5 eV": 38, "2 eV": 19, "3 eV": 8.8, "5 eV": 8.2}, "plasmonic_quality_−ε1/ε2_at_633_nm": 0.35, "colour_CIELAB": {"L*": 78, "a*": 0, "b*": 15, "C*": 15}, "sunlight_absorbed_by_an_opaque_piece_percent": 45, "daylight_through_a_10_nm_film_percent": 28, "width_of_hyperbolic_range_eV": 0.0, "absorption_of_a_small_sphere_in_water_um2_per_um3": {"400 to 700 nm": 19, "700 to 1350 nm": 3.5}, "mean_interband_ε2_from_800_to_2500_nm": 28}, "structure": {"origin_choice": 2, "cell": {"a": 3.706, "c": 6.321}, "sites": [["Hf", "2c", 0.25, 0.25, 0.3311], ["Co", "2a", 0.75, 0.25, 0], ["Si", "2c", 0.25, 0.25, 0.7825]], "relaxed_in": "r²SCAN", "starting_structure": "a calculated one from the Open Quantum Materials Database"}, "ground_state": {"method": "r²SCAN", "program": "dft", "energy_above_hull_meV_per_atom": 33, "magnetic_order": "none"}, "notes_on_the_results": {"notes": ["The free electrons' plasma energy is 3.47 eV (3.6 across c and 3.1 along c). The plasmon is given for light polarised across c, where the crystal conducts best. That polarisation's ε₁ first rises through zero at 0.56 eV, but with an ε₂ of 16 that is too damped to count as a plasmon. The lowest zero that is sharp, or has little loss, is the plasmon at 19.22 eV.", "Up to 8 eV, the mean ε₂ of the transitions between bands has local peaks of 34 at 1.0 eV, 40 at 1.6 eV, 12 at 4.4 eV and 9.1 at 7.5 eV. For light polarised across c, the ε₂ of the transitions between bands is already over 1 at 0.3 eV, the lowest energy that is looked at, so no onset is given. A clear window, in which it stays under 1 just above the plasmon, is looked for only where the plasmon lies under 5 eV.", "At 633 nm, depending on the polarisation, it reflects 60% across c and 67% along c, a contrast of 7 points.", "Between 0.5 and 5 eV, a small sphere of it in water absorbs with its most prominent peak at 2.72 eV, where its cross-section for each volume is 26 μm² per μm³ and ε is −1.2 + 9.4i for the polarisation that absorbs most. By 5 eV that cross-section has risen further, to 46. The sphere's plasmon needs ε₁ near −3.5 and a small ε₂.", "From 7.08 eV to 7.54 eV, ε₁ is negative for one polarisation and positive for another, and that is the widest of several such stretches. But to count as hyperbolic it has to be larger in size than ε₂ in both, and no such range is 0.05 eV wide. Within that stretch it comes nearest at 7.28 eV, where ε is −0.84 + 8.3i across c and 2.3 + 9.0i along c.", "The remaining notes are on the crystal's structure and ground state.", "The crystal lies 33 meV per atom above another structure of this formula, one from the Materials Project in space group Pnma."]}, "run_times": {"this_property": ["r²SCAN single point with independent-particle optics (6 atoms, 720 k-points, 180-point k-mesh for the optics, 96 bands, k·p interpolation between the k-points): 46 s on 4 vCPUs (Intel Xeon)."]}}